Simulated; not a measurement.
{"formula": "TiNiP", "space_group": "Pnma", "property": "electron–phonon coupling and superconductivity", "method": {"name": "Harmonic phonons and their coupling to the electrons by linear response in r²SCAN, without spin–orbit coupling, and then the isotropic Eliashberg equations, with an assumed μ* of 0.13, the conventional value (arXiv:cond-mat/9604124), which we take at the phonons' root mean square energy", "program": "dft", "known_error": "In our tests on 39 superconductors it gave 0.3 to 5.5 times the measured transition temperature, and typically 1.3 times, on 20 its λ was typically 1.5 times the value inferred from experiment, and a few metals that hardly superconduct, or don't, got transitions of up to 12 K."}, "notes": ["The mesh of phonons stands for a supercell 12 Å wide. The electrons' smearing of 0.4 eV, with which the phonons were calculated, can hide a weak charge-density wave. For the sums over the Fermi surface, the phonons and their coupling were interpolated onto a much denser mesh.", "With an eighth of the points on the mesh for the Fermi surface, λ comes out within 1%, and the transition within 0.1 K. The full mesh's density of states is within 3% of the converged one. The phonons' own mesh wasn't refined. At q = (0, 0, 0.5), q = (0, 0.5, 0.5), q = (0.5, 0, 0) and q = (0.5, 0.5, 0) in the reciprocal axes of the cell that is given, where a distortion would double the primitive cell, the phonons are merely interpolated, so an instability there could be missed.", "In our test, V and two compounds of Ni got three to five times their measured transitions, and other crystals that are rich in V, Cr or Ni may too.", "A transition temperature of zero means that none was found down to 0.1 K.", "Our own script gets the gap at 0 K, which is Δ and not 2Δ, from the isotropic transition by Mitrović's fit, the coherence length from that gap, and the penetration depth from λ and the plasma energy, as means over directions for a crystal without defects."], "caution": "Some of these results are doubtful; see the notes after them.", "values": {"electron_phonon_coupling_lambda": 0.39, "lambda_by_the_element_that_moves": {"Ti": 0.11, "Ni": 0.19, "P": 0.08}, "three_lowest_branches_share_of_lambda_percent": 15, "most_strongly_coupled_share_of_the_zone_that_gives_half_of_lambda_percent": 43, "superconducting_temperature_K": 0.34, "superconducting_temperature_at_other_mu_star_K": {"0.10": 0.86, "0.16": 0}, "superconducting_temperature_anisotropic_K": 0.4, "superconducting_temperature_by_mcmillans_formula_K": 0.38, "superconducting_temperature_by_allen_and_dynes_formula_K": 0.38, "superconducting_gap_meV": 0.051, "london_penetration_depth_nm": 110, "coherence_length_nm": 570, "sommerfeld_coefficient_with_phonon_enhancement_mJ_per_K2_per_mol_of_formula_units": 6.0, "states_of_both_spins_at_fermi_level_per_eV_per_atom": 0.62, "plasma_energy_eV": 2.2, "root_mean_square_fermi_speed_1e6_m_per_s": 0.19, "coupling_weighted_logarithmic_mean_phonon_energy_meV": 24, "coupling_weighted_root_mean_square_phonon_energy_meV": 28, "lambda_times_mean_square_phonon_energy_meV2": 290, "phonon_energy_below_which_half_of_lambda_lies_meV": 22, "highest_phonon_energy_meV": 51}, "structure": {"cell": {"a": 6.039, "b": 3.555, "c": 6.88}, "sites": [["Ti", "4c", 0.025, 0.25, 0.1756], ["Ni", "4c", 0.1474, 0.25, 0.5641], ["P", "4c", 0.2701, 0.25, 0.878]], "relaxed_in": "r²SCAN", "starting_structure": "a calculated one from the Materials Project"}, "ground_state": {"method": "r²SCAN", "program": "dft", "energy_above_hull_meV_per_atom": 0, "magnetic_order": "none"}, "notes_on_the_results": {"notes": ["The anisotropic transition temperature is from equations that let the gap vary over the Fermi surface, and follow the density of states away from the Fermi level. At a quarter of that temperature, the middle 90% of the states at the Fermi level have gaps of 0.039 to 0.070 meV, a spread of 54% of their mean. With a transition under 1 K, that spread is unsure, and isn't among the values.", "The remaining notes are on the crystal's structure and ground state.", "Learned potentials relaxed some other structures of this formula and put them higher, and DFT didn't calculate them, so one may still be lower."]}, "run_times": {"this_property": ["r²SCAN single point, 2 runs (12 atoms): 8 s (60 k-points) and 19 s (588 k-points) on 4 vCPUs (AMD EPYC).", "r²SCAN relaxation (12 atoms, 270 k-points, 4 steps): 7 s on 16 vCPUs (AMD EPYC).", "r²SCAN DFPT electron–phonon coupling with its ground state, Boltzmann resistivity and Eliashberg equations (12 atoms, 216 k-points, 8-point q-mesh, 4,096-point fine k- and q-mesh): 36 min on 60 vCPUs (AMD EPYC).", "Together these used 36 vCPU-hours."]}}